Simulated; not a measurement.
{"film": "amorphous SiO₂", "guest": "Y", "method": "Plane-wave PAW DFT in our DFT code, at Γ, in fixed periodic cells with one added atom of the guest. Many starts were proposed by a learned potential, and r²SCAN found every structure here, with a cutoff of 330 eV, coarse grids and a held total spin. Energies are single points at those structures, with a free spin and the program's search for lower electronic states, in r²SCAN, r²SCAN+rVV10 and PBEsol at 570 eV, and in HSE06 and DD-PBE0 at 510 eV. (The cutoffs are smooth, and the program's warnings quote their upper ends, 10% higher.) Another method may prefer another site, spin or path than r²SCAN's. DD-PBE0 is PBE0 with 1/ε∞ of exact exchange, here 0.47. A full shell with a wide gap was tested for a magnetic state only in r²SCAN. There is no spin–orbit coupling, and no thermal or zero-point term. A cell's highest filled and lowest empty Kohn–Sham levels are given where they lie at the guest, shifted for its images, which can put them outside the gap.", "cells": "The film is modelled by 6 periodic cells, with no surface, which were chosen from 12 for a low energy, a wide gap and few dangling bonds. First the learned potential PET-MAD-S 1.6 quenched them from the melt at a median rate of about 80 K/ps, with springs to keep hot anions from pairing. r²SCAN, in an earlier build of our DFT code, then aged each by keeping whichever of over 100 local disturbances lowered it, and r²SCAN+rVV10 relaxed it to zero stress. This record uses 4 of them.", "check_against_measurements": "We found no measured energy of solution or charge level to check these against. Ten ions' bonds in silica, two silicate glasses and As₂Se₃ were a mean of 3.7% from those in X-ray absorption, and mostly too long, which missed our mark of 3%. The measured ions have compensating charges nearby, which these lack, and six are in a glass of another composition.", "known_errors": "Cells scatter by a median 0.14 eV, and in 10 trials another seed's first search moved the stablest energy by a mean of 0.15 eV (each about 6% of a typical one), and at worst by 0.65 eV. In cells four times as large, 9 energies at charge +1 moved by a mean of 0.02 eV (about 1%), 16 at +2 by 0.10 eV (2%), and 10 at higher charges by 0.25 eV (5%), and at worst by 0.53 eV. About a tenth of charged sites have a potential that is centred away from the guest, and can be further off. VASP's r²SCAN, at the same structures, differed from 21 energies of solution by a mean of 0.04 eV (1.5%). A search twice as hard found a site over 0.1 eV lower for 16 of 81 charges, and ended that much higher for 3. Real films have rarer and deeper sites, and other defects, than a few small cells do, and their density may differ.", "film_alone": {"atoms_in_a_cell": {"O": 72, "Si": 36}, "density_g_per_cm3": 2.24, "r²SCAN_permittivity_at_Γ_as_a_median_of_three_cells": {"static": 3.82, "optical": 2.14}, "gap_at_Γ_eV": {"r²SCAN": 6.39, "r²SCAN+rVV10": 6.27, "PBEsol": 5.66, "HSE06": 7.5, "DD-PBE0": 10.58}}, "definitions": "An energy of solution is that of moving one atom from its own crystal (hcp Y, relaxed in each semilocal method on a dense mesh), or from the vacuum, to the lowest site found in a cell. Any electrons go to or from the middle of that method's gap. A real contact sets another Fermi level, and each eV higher adds the charge × 1 eV, so a negative energy needn't mean that the metal dissolves. A charge is the whole cell's, and needn't be the guest's oxidation state. Its images are corrected by Kumagai and Oba's scheme. Charges from 0 to +3 were tried. A learned potential relaxed over 100 starts in a cell, in its voids and its bonds, and at each charge r²SCAN relaxed the lowest few and some others. The guest replaces no atom, so a slow reaction with the film could end lower. A charge has values only if r²SCAN leaves no loose electron, hole or spin in the film in at least half of the cells, though the film's own bonds may take up or give a pair of electrons. A level under 0 or over the gap lies in a band. Two of the film's atoms count as bonded up to 0.33 Å over their covalent radii's sum, unless both are Si, Ge, B or P and they share two or more N, O or C neighbours. A bond is listed as broken or made only if their distance also changes by over 0.5 Å, and a metal's contacts with metals, Si or Ge aren't listed.", "stablest_charge_at_mid-gap": {"r²SCAN": "+1", "r²SCAN+rVV10": "+1", "PBEsol": "+1", "HSE06": "+1", "DD-PBE0": "+1"}, "its_mean_energy_of_solution_eV": {"from_its_crystal": {"r²SCAN": -1.31, "r²SCAN+rVV10": -1.52, "PBEsol": -1.17}, "from_the_free_atom": {"r²SCAN": -5.43, "r²SCAN+rVV10": -5.86, "PBEsol": -5.78, "HSE06": -5.4, "DD-PBE0": -5.68}}, "references'_moments_μB": {"the_free_atom": 1.0, "an_atom_of_its_crystal": {"r²SCAN": 0.7, "r²SCAN+rVV10": 0.6, "PBEsol": 0.0}}, "mean_charge_levels_over_the_valence_edge_eV": {"r²SCAN": {"+3/+2": 2.18, "+2/+1": 2.19, "+1/0": 4.73}, "r²SCAN+rVV10": {"+3/+2": 2.17, "+2/+1": 2.19, "+1/0": 4.73}, "PBEsol": {"+3/+1": 1.85, "+1/0": 4.43}, "HSE06": {"+3/+1": 3.02, "+1/0": 5.59}, "DD-PBE0": {"+3/+2": 4.87, "+2/+1": 5.01, "+1/0": 7.52}}, "methods_agree_on": {"the_stablest_charge": true, "the_sign_from_its_crystal": true, "the_sign_from_the_free_atom": true}, "by_charge": {"0": {"mean_from_its_crystal_eV": {"r²SCAN": 0.22, "r²SCAN+rVV10": 0.08, "PBEsol": 0.43}, "mean_from_the_free_atom_eV": {"r²SCAN": -3.89, "r²SCAN+rVV10": -4.26, "PBEsol": -4.18, "HSE06": -3.56, "DD-PBE0": -3.46}, "r²SCAN_lowest_sites": {"cell 1": {"from_its_crystal_eV": 0.38, "film's_bonds_changed": {"broken": {"Si–O": 2}}, "neighbours_Å": "O 2.08, O 2.12, O 2.32, O 2.34, O 2.79, O 2.90", "guest's_Bader_charge_e": 2.25, "cell's_moment_μB": 1.0, "guest's_Hirshfeld_moment_μB": 0.12, "highest_filled_level": {"over_the_film's_valence_edge_eV": 4.45, "share_on_the_guest": 0.07}, "lowest_empty_level": {"over_the_film's_valence_edge_eV": 6.17, "share_on_the_guest": 0.26}, "atoms_within_3.6_Å_of_the_guest_xyz": "O -1.76 0.61 -0.93; O 1.83 0.68 -0.82; O 0.25 0.86 2.14; O -0.06 -1.57 1.74; O -1.07 -2.55 -0.38; O -0.32 -0.17 -2.88; Si -0.90 -0.38 2.83; Si -1.55 0.87 -2.49; Si -0.24 -2.97 0.98"}, "cell 2": {"from_its_crystal_eV": 0.36, "film's_bonds_changed": {"broken": {"Si–O": 2}}, "neighbours_Å": "O 2.02, O 2.07, O 2.48, O 2.68, O 2.78", "guest's_Bader_charge_e": 2.16, "cell's_moment_μB": 1.0, "guest's_Hirshfeld_moment_μB": 0.19, "highest_filled_level": {"over_the_film's_valence_edge_eV": 4.16, "share_on_the_guest": 0.14}, "lowest_empty_level": {"over_the_film's_valence_edge_eV": 5.88, "share_on_the_guest": 0.19}, "atoms_within_3.6_Å_of_the_guest_xyz": "O 1.66 1.12 -0.24; O -0.93 0.80 -1.67; O -0.24 0.15 2.46; O -0.33 -2.07 -1.68; O 1.73 -2.17 -0.12; Si -0.62 1.92 2.03; O -3.06 -0.02 1.11; Si -2.36 0.55 -2.28; Si 0.84 -3.09 -1.18; Si 2.82 1.99 0.39"}, "cell 3": {"from_its_crystal_eV": -0.09, "film's_bonds_changed": {"broken": {"Si–O": 2}}, "neighbours_Å": "O 2.07, O 2.11, O 2.26, O 2.41, O 2.50, O 2.74", "guest's_Bader_charge_e": 2.28, "cell's_moment_μB": 1.0, "guest's_Hirshfeld_moment_μB": 0.03, "highest_filled_level": {"over_the_film's_valence_edge_eV": 4.82, "share_on_the_guest": 0.01}, "atoms_within_3.6_Å_of_the_guest_xyz": "O -1.53 -1.34 0.39; O 1.48 -0.50 -1.42; O 0.28 0.27 2.22; O 0.77 2.14 0.78; O -0.49 2.07 -1.32; O 1.61 -2.17 0.46; Si 0.82 2.84 -0.65; Si 2.21 -1.86 -1.06; Si 1.46 1.71 2.35; O -1.12 0.47 -3.15; Si -2.24 -1.97 1.66; O 2.13 2.38 -1.45; Si -0.63 -0.19 3.50"}, "cell 4": {"from_its_crystal_eV": 0.22, "film's_bonds_changed": {"broken": {"Si–O": 2}}, "neighbours_Å": "O 2.05, O 2.12, O 2.37, O 2.46, O 2.78, O 3.09", "guest's_Bader_charge_e": 2.23, "cell's_moment_μB": 1.0, "guest's_Hirshfeld_moment_μB": 0.13, "highest_filled_level": {"over_the_film's_valence_edge_eV": 4.36, "share_on_the_guest": 0.08}, "lowest_empty_level": {"over_the_film's_valence_edge_eV": 6.03, "share_on_the_guest": 0.18}, "atoms_within_3.6_Å_of_the_guest_xyz": "O 1.39 0.56 1.40; O 0.14 1.41 -1.58; O -1.24 -1.96 0.47; O -2.43 0.24 0.33; O 0.72 -2.54 -0.88; Si -2.32 -1.09 1.57; O -1.45 2.02 1.83; O -0.06 -0.61 -3.10; Si -0.33 1.01 -3.04; Si -0.82 -3.07 -0.61; Si -2.67 1.78 0.79; Si 1.58 0.71 2.97"}}}, "+1": {"mean_from_its_crystal_eV": {"r²SCAN": -1.31, "r²SCAN+rVV10": -1.52, "PBEsol": -1.17}, "mean_from_the_free_atom_eV": {"r²SCAN": -5.43, "r²SCAN+rVV10": -5.86, "PBEsol": -5.78, "HSE06": -5.4, "DD-PBE0": -5.68}, "r²SCAN_lowest_sites": {"cell 1": {"from_its_crystal_eV": -1.23, "charge_correction_in_that_eV": 0.44, "film's_bonds_changed": {"broken": {"Si–O": 1}}, "neighbours_Å": "O 1.98, O 2.29, O 2.30, O 2.49, O 2.52, O 3.00, O 3.03", "guest's_Bader_charge_e": 2.29, "cell's_moment_μB": 0, "highest_filled_level": {"over_the_film's_valence_edge_eV": 2.14, "share_on_the_guest": 0.0}, "atoms_within_3.6_Å_of_the_guest_xyz": "O 0.48 -1.91 -0.23; O -2.21 -0.43 0.44; O -1.37 -0.17 -1.84; O -0.70 -0.26 2.37; O 1.02 1.55 -1.70; O 1.79 -0.33 2.39; O 3.02 -0.01 0.21; Si -2.33 -0.37 2.06; O -0.97 2.99 -0.80; Si -3.08 0.01 -1.12; Si 0.63 3.02 -1.10; O 1.35 3.03 0.34; Si 0.25 -3.30 -0.99; Si 0.56 -0.35 3.44; Si -0.94 0.03 -3.41"}, "cell 2": {"from_its_crystal_eV": -1.54, "charge_correction_in_that_eV": 0.49, "film's_bonds_changed": {"broken": {"Si–O": 2}, "made": {"Si–Si": 1}}, "neighbours_Å": "O 2.01, O 2.03, O 2.36, O 2.46, O 2.58, O 2.70, O 2.89", "guest's_Bader_charge_e": 2.26, "cell's_moment_μB": 0, "lowest_empty_level": {"over_the_film's_valence_edge_eV": 5.27, "share_on_the_guest": 0.28}, "atoms_within_3.6_Å_of_the_guest_xyz": "O -0.81 1.84 -0.11; O -1.03 -0.41 -1.71; O 1.65 0.78 -1.50; O -1.39 -1.58 1.28; O 0.73 0.49 2.42; O 1.09 -1.84 1.64; O 1.77 -1.70 -1.53; Si 1.84 -0.72 2.59; Si 2.78 -0.43 -1.72; Si -0.31 -2.58 2.04; Si -1.34 -1.65 -2.64; Si -2.09 2.64 -0.61; Si 1.77 2.36 -2.00"}, "cell 3": {"from_its_crystal_eV": -1.34, "charge_correction_in_that_eV": 0.48, "film's_bonds_changed": {"broken": {"Si–O": 2}}, "neighbours_Å": "O 2.04, O 2.04, O 2.42, O 2.48, O 2.60, O 2.72", "guest's_Bader_charge_e": 2.28, "cell's_moment_μB": 0, "highest_filled_level": {"over_the_film's_valence_edge_eV": -0.08, "share_on_the_guest": 0.01}, "lowest_empty_level": {"over_the_film's_valence_edge_eV": 4.16, "share_on_the_guest": 0.0}, "atoms_within_3.6_Å_of_the_guest_xyz": "O -1.11 -1.56 0.70; O 1.76 -0.64 -0.82; O -0.15 2.19 -1.01; O 0.50 0.32 2.41; O 1.28 2.04 0.98; O -0.80 0.41 -2.57; Si 1.28 2.81 -0.45; Si 2.57 -2.01 -0.70; Si -0.62 2.05 -2.57; Si 1.63 1.60 2.52; Si -1.85 -2.14 1.99; O 2.10 -2.71 0.69; O -2.97 -0.83 -1.81; O 2.51 2.22 -1.27"}, "cell 4": {"from_its_crystal_eV": -1.15, "charge_correction_in_that_eV": 0.46, "film's_bonds_changed": {"broken": {"Si–O": 2}}, "neighbours_Å": "O 2.04, O 2.08, O 2.49, O 2.50, O 2.57, O 2.77", "guest's_Bader_charge_e": 2.29, "cell's_moment_μB": 0, "highest_filled_level": {"over_the_film's_valence_edge_eV": 0.44, "share_on_the_guest": 0.0}, "lowest_empty_level": {"over_the_film's_valence_edge_eV": 4.48, "share_on_the_guest": 0.01}, "atoms_within_3.6_Å_of_the_guest_xyz": "O 0.10 0.70 1.91; O -0.70 1.55 -1.20; O -0.02 -2.43 -0.55; O -1.90 -1.47 0.69; O 2.36 0.38 -0.93; O -0.85 -0.56 -2.57; Si -1.26 1.05 -2.60; Si -1.60 -2.81 -0.21; O 2.96 -0.68 1.36; Si 3.45 0.47 0.32; O 2.34 -2.07 -1.69"}}}, "+2": {"mean_from_its_crystal_eV": {"r²SCAN": -0.31, "r²SCAN+rVV10": -0.58, "PBEsol": 0.01}, "mean_from_the_free_atom_eV": {"r²SCAN": -4.42, "r²SCAN+rVV10": -4.91, "PBEsol": -4.6, "HSE06": -4.6, "DD-PBE0": -5.41}, "r²SCAN_lowest_sites": {"cell 1": {"from_its_crystal_eV": -0.51, "charge_correction_in_that_eV": 1.67, "film's_bonds_changed": {"broken": {"Si–O": 1}}, "neighbours_Å": "O 1.96, O 2.47, O 2.49, O 2.54, O 2.54, O 2.64, O 2.72, O 3.09", "guest's_Bader_charge_e": 2.31, "cell's_moment_μB": 1.0, "guest's_Hirshfeld_moment_μB": 0.01, "highest_filled_level": {"over_the_film's_valence_edge_eV": 0.31, "share_on_the_guest": 0.0}, "lowest_empty_level": {"over_the_film's_valence_edge_eV": 3.05, "share_on_the_guest": 0.01}, "atoms_within_3.6_Å_of_the_guest_xyz": "O 0.08 -1.90 -0.48; O -1.05 -0.29 2.21; O 0.67 1.46 -1.90; O 1.38 -0.38 2.09; O -2.48 -0.49 0.25; O 2.64 -0.09 -0.01; O -1.73 -0.24 -2.09; O 0.98 2.93 0.12; Si 0.26 2.95 -1.33; Si -2.67 -0.42 1.89; Si 0.22 -0.40 3.27; Si 2.91 -0.63 1.52; O -1.34 2.93 -1.03; Si -3.17 -0.33 -1.27; Si -0.12 -3.31 -1.21"}, "cell 2": {"from_its_crystal_eV": -0.28, "charge_correction_in_that_eV": 1.71, "film's_bonds_changed": {"broken": {"Si–O": 1}}, "neighbours_Å": "O 1.98, O 2.35, O 2.38, O 2.47, O 2.58, O 2.63, O 2.96", "guest's_Bader_charge_e": 2.31, "cell's_moment_μB": 1.0, "guest's_Hirshfeld_moment_μB": 0.01, "atoms_within_3.6_Å_of_the_guest_xyz": "O -1.12 1.56 -0.46; O 1.59 0.87 -1.49; O -1.39 -1.45 1.27; O -0.21 -1.52 -1.93; O 0.72 0.72 2.36; O 1.07 -1.66 1.74; O 2.19 -1.58 -1.20; Si 1.85 -0.49 2.62; Si -0.33 -2.40 2.16; Si 1.05 -2.62 -1.72; Si 2.91 -0.17 -1.61; Si 1.64 2.50 -1.94; Si -2.21 2.74 -0.68"}, "cell 3": {"from_its_crystal_eV": 0.07, "charge_correction_in_that_eV": 1.77, "film's_bonds_changed": "none", "neighbours_Å": "O 2.28, O 2.33, O 2.33, O 2.55, O 2.56", "guest's_Bader_charge_e": 1.72, "cell's_moment_μB": 1.0, "guest's_Hirshfeld_moment_μB": 0.79, "highest_filled_level": {"over_the_film's_valence_edge_eV": 2.28, "share_on_the_guest": 0.73}, "lowest_empty_level": {"over_the_film's_valence_edge_eV": 4.03, "share_on_the_guest": 0.73}, "atoms_within_3.6_Å_of_the_guest_xyz": "O -1.68 -1.38 0.69; O -0.19 0.87 -2.15; O 1.12 2.04 0.19; O -1.85 -0.69 -1.61; O 1.89 0.27 1.71; O -0.86 -0.44 3.01; Si -2.68 -1.66 -0.64; Si 2.30 1.81 1.32; Si -1.58 0.27 -2.90; Si -2.11 -1.18 2.30; Si 1.09 1.55 -2.97; Si 0.82 3.39 -0.75"}, "cell 4": {"from_its_crystal_eV": -0.52, "charge_correction_in_that_eV": 1.74, "film's_bonds_changed": {"broken": {"Si–O": 1}}, "neighbours_Å": "O 2.00, O 2.27, O 2.33, O 2.36, O 2.38, O 2.46", "guest's_Bader_charge_e": 2.31, "cell's_moment_μB": 1.0, "guest's_Hirshfeld_moment_μB": 0.01, "highest_filled_level": {"over_the_film's_valence_edge_eV": 0.15, "share_on_the_guest": 0.0}, "lowest_empty_level": {"over_the_film's_valence_edge_eV": 2.95, "share_on_the_guest": 0.01}, "atoms_within_3.6_Å_of_the_guest_xyz": "O 0.55 1.26 -1.45; O -1.06 -1.15 -1.65; O -0.21 1.73 1.55; O 0.73 -1.03 1.99; O -2.15 1.01 0.16; O -0.82 -2.25 0.53; Si -1.78 2.21 1.29; Si -1.57 -2.55 -0.90; Si -0.01 -2.53 1.92; Si 1.20 2.23 2.27; O 2.28 2.39 1.10; Si -1.73 -0.38 -3.01; Si 1.47 2.14 -2.39"}}}, "+3": {"mean_from_its_crystal_eV": {"r²SCAN": 0.71, "r²SCAN+rVV10": 0.39, "PBEsol": 0.79}, "mean_from_the_free_atom_eV": {"r²SCAN": -3.4, "r²SCAN+rVV10": -3.95, "PBEsol": -3.83, "HSE06": -3.94, "DD-PBE0": -4.99}, "r²SCAN_lowest_sites": {"cell 1": {"from_its_crystal_eV": 0.12, "charge_correction_in_that_eV": 3.58, "film's_bonds_changed": {"broken": {"Si–O": 1}, "made": {"Si–O": 1}}, "neighbours_Å": "O 2.03, O 2.36, O 2.37, O 2.43, O 2.45, O 2.67", "guest's_Bader_charge_e": 2.34, "cell's_moment_μB": 0, "lowest_empty_level": {"over_the_film's_valence_edge_eV": 2.99, "share_on_the_guest": 0.59}, "atoms_within_3.6_Å_of_the_guest_xyz": "O -0.23 -1.83 -0.84; O 2.32 -0.39 -0.10; O 1.07 -0.69 2.00; O 0.12 1.24 -2.09; O -1.37 -0.64 1.92; O 0.49 2.62 -0.08; Si 2.59 -1.03 1.41; Si -0.22 2.77 -1.55; Si -0.19 -0.79 3.09; O -2.98 -1.27 0.08; O -2.31 -0.85 -2.37; O 2.24 -0.17 -2.63; Si 0.99 0.52 -3.37; Si -3.01 -0.93 1.67"}, "cell 2": {"from_its_crystal_eV": 0.62, "charge_correction_in_that_eV": 3.82, "film's_bonds_changed": "none", "neighbours_Å": "O 2.40, O 2.44, O 2.45, O 2.45, O 2.52, O 2.54, O 2.62, O 3.01, O 3.10", "guest's_Bader_charge_e": 2.39, "cell's_moment_μB": 0, "lowest_empty_level": {"over_the_film's_valence_edge_eV": 2.31, "share_on_the_guest": 0.71}, "atoms_within_3.6_Å_of_the_guest_xyz": "O -0.24 1.30 2.00; O -1.17 -2.12 -0.33; O 1.81 -1.07 -1.25; O 0.42 0.66 -2.33; O 2.07 0.88 1.12; O -2.20 0.17 1.26; O 0.72 -2.13 1.34; O -0.35 2.74 -1.20; O -2.71 0.89 -1.21; Si 1.32 1.78 2.31; Si -0.15 -3.20 0.39; Si 1.73 -0.28 -2.73; Si -1.68 0.78 2.75; Si -3.40 0.19 0.09; Si -0.24 2.16 -2.73"}, "cell 3": {"from_its_crystal_eV": 1.25, "charge_correction_in_that_eV": 3.82, "film's_bonds_changed": "none", "neighbours_Å": "O 2.22, O 2.27, O 2.28, O 2.53, O 2.59, O 2.62, O 2.88", "guest's_Bader_charge_e": 2.37, "cell's_moment_μB": 0, "lowest_empty_level": {"over_the_film's_valence_edge_eV": 1.98, "share_on_the_guest": 0.72}, "atoms_within_3.6_Å_of_the_guest_xyz": "O -1.67 0.81 -1.23; O -0.43 1.03 1.97; O -0.33 -2.12 -0.78; O 0.26 -1.29 2.16; O -2.34 -1.10 0.09; O 0.30 2.60 0.08; O 0.32 0.81 -2.74; Si -1.73 -2.65 0.01; Si -0.23 2.68 1.67; Si -2.87 -0.37 -1.33; Si -1.10 1.61 -2.58; Si -0.18 -0.10 3.23; Si 0.41 -2.88 -2.06"}, "cell 4": {"from_its_crystal_eV": 0.86, "charge_correction_in_that_eV": 3.72, "film's_bonds_changed": "none", "neighbours_Å": "O 2.29, O 2.30, O 2.31, O 2.41, O 2.44, O 2.61, O 2.71", "guest's_Bader_charge_e": 2.36, "cell's_moment_μB": 0, "lowest_empty_level": {"over_the_film's_valence_edge_eV": 2.11, "share_on_the_guest": 0.7}, "atoms_within_3.6_Å_of_the_guest_xyz": "O 1.07 1.72 -1.07; O 0.92 0.38 2.07; O -1.89 -1.23 -0.48; O 0.22 -1.48 -1.88; O -1.20 1.19 -1.76; O 2.08 -1.54 -0.34; O -1.23 1.53 1.86; Si -1.27 -2.20 -1.69; Si 0.28 1.93 2.38; Si 0.09 1.98 -2.43; Si 1.91 -1.68 -1.97; O 0.91 2.85 1.20; Si 1.78 2.96 -0.17; O -3.32 0.16 1.13; Si -3.49 -0.63 -0.28"}}}}, "notes_on_the_results": {"doubts": ["At charge +2 in cell 2, in r²SCAN, r²SCAN+rVV10, PBEsol, HSE06 and DD-PBE0, much of the spin lies in the film, away from the guest."]}, "run_times": ["the guest's starting places, by geometry alone, 4 runs: 11 to 14 s each on 4 vCPUs (AMD EPYC).", "relaxations with a learned potential, and not DFT, 32 runs (109 atoms): 3 to 46 s each on one shared H100.", "relaxations at each charge, in r²SCAN at the searches' cutoff, in our DFT code, 3 runs (109 atoms): 94 to 106 s each on one H200.", "single points in r²SCAN, then r²SCAN+rVV10, then PBEsol, with the search for lower states, in our DFT code, 20 runs (108 to 109 atoms): 39 to 613 s each on 8 vCPUs (AMD EPYC, Intel Xeon).", "single points in HSE06, then DD-PBE0, with the search for lower states, in our DFT code, 4 runs (108 atoms): 13 to 14 s each on one H200.", "single points in HSE06, then DD-PBE0, with the search for lower states, in our DFT code, 13 runs (109 atoms): 166 to 2,054 s each on 16 vCPUs (AMD EPYC, Intel Xeon, Intel Xeon 6975P-C).", "relaxations of the film with the guest taken out, in r²SCAN at the searches' cutoff, in our DFT code, 4 runs (108 atoms): 453 to 1,303 s each on 4 vCPUs (Intel Xeon).", "single points in HSE06, then DD-PBE0, with the search for lower states, in our DFT code, 3 runs (109 atoms): 27 to 37 s each on one H100.", "relaxations at each charge, in r²SCAN at the searches' cutoff, in our DFT code (109 atoms): 105 s on one H100.", "the free atom in r²SCAN, in our DFT code (1 atoms): 145 s on 8 vCPUs (AMD EPYC).", "the free atom in r²SCAN+rVV10, in our DFT code (1 atoms): 207 s on 8 vCPUs (AMD EPYC).", "the free atom in PBEsol, in our DFT code (1 atoms): 84 s on 8 vCPUs (AMD EPYC).", "the free atom in HSE06, in our DFT code (1 atoms): 171 s on 8 vCPUs (AMD EPYC).", "the free atom in DD-PBE0, in our DFT code (1 atoms): 544 s on 8 vCPUs (AMD EPYC).", "the guest's own crystal, relaxed in r²SCAN, in our DFT code (2 atoms): 64 s on 8 vCPUs (AMD EPYC).", "the guest's own crystal, relaxed in r²SCAN+rVV10, in our DFT code (2 atoms): 63 s on 8 vCPUs (AMD EPYC).", "the guest's own crystal, relaxed in PBEsol, in our DFT code (2 atoms): 26 s on 8 vCPUs (AMD EPYC)."]}